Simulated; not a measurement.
{"formula": "C18H12O6Si", "space_group": "P-1", "property": "electric field gradients and quadrupole couplings", "method": {"name": "r²SCAN+rVV10", "program": "dft", "known_error": "In our tests on 74 crystals, 83 quadrupole couplings of various elements lay typically 10% from the measured ones, and within 25% four times in five, though small ones can be far off."}, "notes": ["The gradients are for atoms at rest. Vzz is the tensor's principal value of largest size. A coupling is the size of eQVzz/h, for the isotope's tabulated quadrupole moment Q (Stone, IAEA, INDC(NDS)-0833, 2021). A site's number counts its element's sites in the structure's order.", "Our tests had no ²H. Where water or a CH₃, NH₃ or NH₄ group turns, a measured coupling is an average, and can be far smaller.", "The remaining notes are on the crystal's structure and ground state.", "In a crystal of molecules, the gap in r²SCAN+rVV10 was typically 35 to 45% narrower than by G₀W₀ in our tests."], "caution": "The crystal's structure or ground state is in some doubt; see the notes after the results.", "values": {"sites": {"H1": {"Vzz_1e21_V_per_m2": 2.78, "asymmetry": 0.06, "isotope": "2H", "quadrupole_coupling_size_MHz": 0.192, "highest_NQR_line_MHz": 0.147}, "H2": {"Vzz_1e21_V_per_m2": 2.82, "asymmetry": 0.03, "isotope": "2H", "quadrupole_coupling_size_MHz": 0.195, "highest_NQR_line_MHz": 0.148}, "H3": {"Vzz_1e21_V_per_m2": 2.83, "asymmetry": 0.03, "isotope": "2H", "quadrupole_coupling_size_MHz": 0.195, "highest_NQR_line_MHz": 0.148}, "H4": {"Vzz_1e21_V_per_m2": 2.83, "asymmetry": 0.03, "isotope": "2H", "quadrupole_coupling_size_MHz": 0.196, "highest_NQR_line_MHz": 0.148}, "H5": {"Vzz_1e21_V_per_m2": 2.84, "asymmetry": 0.02, "isotope": "2H", "quadrupole_coupling_size_MHz": 0.196, "highest_NQR_line_MHz": 0.148}, "H6": {"Vzz_1e21_V_per_m2": 2.87, "asymmetry": 0.02, "isotope": "2H", "quadrupole_coupling_size_MHz": 0.198, "highest_NQR_line_MHz": 0.15}, "H7": {"Vzz_1e21_V_per_m2": 2.73, "asymmetry": 0.05, "isotope": "2H", "quadrupole_coupling_size_MHz": 0.189, "highest_NQR_line_MHz": 0.144}, "H8": {"Vzz_1e21_V_per_m2": 2.85, "asymmetry": 0.04, "isotope": "2H", "quadrupole_coupling_size_MHz": 0.197, "highest_NQR_line_MHz": 0.149}, "H9": {"Vzz_1e21_V_per_m2": 2.85, "asymmetry": 0.05, "isotope": "2H", "quadrupole_coupling_size_MHz": 0.197, "highest_NQR_line_MHz": 0.15}, "H10": {"Vzz_1e21_V_per_m2": 2.81, "asymmetry": 0.05, "isotope": "2H", "quadrupole_coupling_size_MHz": 0.194, "highest_NQR_line_MHz": 0.148}, "H11": {"Vzz_1e21_V_per_m2": 2.83, "asymmetry": 0.03, "isotope": "2H", "quadrupole_coupling_size_MHz": 0.195, "highest_NQR_line_MHz": 0.148}, "H12": {"Vzz_1e21_V_per_m2": 2.84, "asymmetry": 0.06, "isotope": "2H", "quadrupole_coupling_size_MHz": 0.196, "highest_NQR_line_MHz": 0.15}, "Si": {"Vzz_1e21_V_per_m2": -2.11, "asymmetry": 0.59}, "C1": {"Vzz_1e21_V_per_m2": -0.7, "asymmetry": 0.54}, "C2": {"Vzz_1e21_V_per_m2": 2.27, "asymmetry": 0.76}, "C3": {"Vzz_1e21_V_per_m2": -3.84, "asymmetry": 0.66}, "C4": {"Vzz_1e21_V_per_m2": 3.53, "asymmetry": 0.15}, "C5": {"Vzz_1e21_V_per_m2": -3.79, "asymmetry": 0.65}, "C6": {"Vzz_1e21_V_per_m2": 2.38, "asymmetry": 0.75}, "C7": {"Vzz_1e21_V_per_m2": 3.83, "asymmetry": 0.42}, "C8": {"Vzz_1e21_V_per_m2": 3.27, "asymmetry": 0.12}, "C9": {"Vzz_1e21_V_per_m2": 3.78, "asymmetry": 0.17}, "C10": {"Vzz_1e21_V_per_m2": -0.9, "asymmetry": 0.06}, "C11": {"Vzz_1e21_V_per_m2": -3.8, "asymmetry": 0.72}, "C12": {"Vzz_1e21_V_per_m2": 3.88, "asymmetry": 0.43}, "C13": {"Vzz_1e21_V_per_m2": 3.71, "asymmetry": 0.21}, "C14": {"Vzz_1e21_V_per_m2": 3.29, "asymmetry": 0.09}, "C15": {"Vzz_1e21_V_per_m2": 2.33, "asymmetry": 0.74}, "C16": {"Vzz_1e21_V_per_m2": 2.32, "asymmetry": 0.79}, "C17": {"Vzz_1e21_V_per_m2": 3.36, "asymmetry": 0.05}, "C18": {"Vzz_1e21_V_per_m2": -3.88, "asymmetry": 0.58}, "O1": {"Vzz_1e21_V_per_m2": 13.0, "asymmetry": 0.37, "Vzz_axis": "at 35° to its shortest bond (to C)", "isotope": "17O", "quadrupole_coupling_size_MHz": 8.06, "highest_NQR_line_MHz": 2.36}, "O2": {"Vzz_1e21_V_per_m2": -15.3, "asymmetry": 0.2, "Vzz_axis": "at 88° to its shortest bond (to C)", "isotope": "17O", "quadrupole_coupling_size_MHz": 9.49, "highest_NQR_line_MHz": 2.83}, "O3": {"Vzz_1e21_V_per_m2": -15.1, "asymmetry": 0.16, "Vzz_axis": "at 88° to its shortest bond (to C)", "isotope": "17O", "quadrupole_coupling_size_MHz": 9.32, "highest_NQR_line_MHz": 2.78}, "O4": {"Vzz_1e21_V_per_m2": -15.0, "asymmetry": 0.14, "Vzz_axis": "at 89° to its shortest bond (to C)", "isotope": "17O", "quadrupole_coupling_size_MHz": 9.3, "highest_NQR_line_MHz": 2.78}, "O5": {"Vzz_1e21_V_per_m2": 12.9, "asymmetry": 0.41, "Vzz_axis": "at 35° to its shortest bond (to C)", "isotope": "17O", "quadrupole_coupling_size_MHz": 7.98, "highest_NQR_line_MHz": 2.32}, "O6": {"Vzz_1e21_V_per_m2": -15.4, "asymmetry": 0.24, "Vzz_axis": "at 89° to its shortest bond (to C)", "isotope": "17O", "quadrupole_coupling_size_MHz": 9.54, "highest_NQR_line_MHz": 2.83}}}, "structure": {"cell": {"a": 8.806, "b": 9.379, "c": 10.063, "alpha": 93.72, "beta": 108.62, "gamma": 104.02}, "sites": [["H", "2i", 0.0044, 0.127, 0.3071], ["H", "2i", 0.0407, 0.8967, 0.9418], ["H", "2i", 0.0265, 0.1811, 0.9242], ["H", "2i", 0.0641, 0.7195, 0.9814], ["H", "2i", 0.2472, 0.5631, 0.1205], ["H", "2i", 0.3282, 0.4722, 0.0122], ["H", "2i", 0.2697, 0.0401, 0.3109], ["H", "2i", 0.3215, 0.6157, 0.6212], ["H", "2i", 0.2884, 0.8412, 0.9103], ["H", "2i", 0.376, 0.5514, 0.404], ["H", "2i", 0.449, 0.5373, 0.194], ["H", "2i", 0.5132, 0.3101, 0.0652], ["Si", "2i", 0.2251, 0.3041, 0.1625], ["C", "2i", 0.0169, 0.207, 0.0279], ["C", "2i", 0.0481, 0.2706, 0.498], ["C", "2i", 0.0677, 0.8124, 0.4385], ["C", "2i", 0.0756, 0.2329, 0.3743], ["C", "2i", 0.0676, 0.4121, 0.7022], ["C", "2i", 0.1337, 0.4062, 0.5856], ["C", "2i", 0.1953, 0.3359, 0.3384], ["C", "2i", 0.2545, 0.5089, 0.5545], ["C", "2i", 0.284, 0.4706, 0.4307], ["C", "2i", 0.3227, 0.4864, 0.1189], ["C", "2i", 0.3092, 0.0963, 0.7583], ["C", "2i", 0.3741, 0.1853, 0.1819], ["C", "2i", 0.3622, 0.0667, 0.2597], ["C", "2i", 0.3852, 0.8672, 0.8638], ["C", "2i", 0.4022, 0.9848, 0.7886], ["C", "2i", 0.4754, -0.0157, 0.2731], ["C", "2i", 0.5012, 0.2165, 0.1228], ["C", "2i", 0.5021, 0.1404, 0.6489], ["O", "2i", 0.0555, 0.7212, 0.3185], ["O", "2i", 0.1016, 0.507, 0.8009], ["O", "2i", 0.1603, 0.9358, 0.4739], ["O", "2i", 0.1963, 0.1155, 0.7929], ["O", "2i", 0.377, 0.1905, 0.6788], ["O", "2i", 0.4333, 0.8026, 0.4295]], "relaxed_in": "r²SCAN+rVV10", "starting_structure": "a measured one from the Crystallography Open Database"}, "ground_state": {"method": "r²SCAN+rVV10", "program": "dft", "energy_above_hull_meV_per_atom": 324, "magnetic_order": "none"}, "notes_on_the_results": {"notes": ["By Löwdin's projections, O2's p orbital along the axis of Vzz holds 1.80 electrons, and the two across it 1.45 each on average; O3's p orbital along the axis of Vzz holds 1.80 electrons, and the two across it 1.46 each on average; O6's p orbital along the axis of Vzz holds 1.79 electrons, and the two across it 1.45 each on average. These counts move charge from anions to cations, so they compare only between sites with like neighbours, and to about 0.03 electron. In our tests such counts followed large changes of a gradient, but not always those of about 10%.", "The remaining notes are on the crystal's structure and ground state.", "The crystal's relaxation moved far from the starting structure.", "Its volume ends 8% smaller than in the measured structure from which it began. The calculation leaves out thermal and zero-point expansion."]}, "run_times": {"this_property": ["r²SCAN+rVV10 single point with electric field gradients (74 atoms, 60 k-points): 27 s on 16 vCPUs (AMD EPYC).", "r²SCAN+rVV10 single point (74 atoms, 60 k-points): 44 s on 16 vCPUs (AMD EPYC).", "Together these used 19 vCPU-minutes."]}}